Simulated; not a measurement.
{"formula": "CaSeO4", "space_group": "I4_1/a", "property": "point defect", "of": {"defect": "S on O's site"}, "method": {"name": "HSE06 supercell at one k-point, with the atoms held where r²SCAN left them after a search in PBEsol, and corrected for its size", "program": "VASP 6.6.1, with our DFT code for the band gap and the permittivities, and pydefect 0.10.1 for the correction"}, "notes": ["Charges from +4 to −2 were calculated, in a supercell of 60 atoms whose images lie 9.9 Å apart. There, at one mean-value k-point, away from Γ, VASP relaxed 23 defect structures with PBEsol, and then, with r²SCAN, the best at each charge that the defect held. A relaxation stops, often at its first step in the second functional, once it is predicted to gain under 4 meV more in the first or 8 meV in the second, and that gain is counted. One that runs out of steps may have up to 50 meV left. The size correction (after Kumagai and Oba) uses a static permittivity of 8.7 to 10.1 by axis.", "No charge more positive than +4 was calculated, though it may reach one, so a level may be missing. An electron that might trap itself beside it wasn't sought. Only the nearest neighbours are listed, so longer bonds may be left out.", "The remaining notes are on the crystal's structure and ground state.", "The gap in r²SCAN is typically 20 to 30% too narrow, by our tests."], "caution": "Some of these results are doubtful; see the notes after them.", "structure": {"origin_choice": 2, "cell": {"a": 5.055, "c": 11.631}, "sites": [["Ca", "4a", 0, 0.25, 0.125], ["Se", "4b", 0, 0.25, 0.625], ["O", "16f", 0.1319, 0.009, 0.7014]], "relaxed_in": "r²SCAN", "starting_structure": "a calculated one from the Materials Project"}, "values": {"host_band_gap_eV": 5.78, "stable_charges": null, "transition_levels": [{"charges": "+4/+3", "above_valence_band_eV": 1.9, "below_conduction_band_eV": 3.88}, {"charges": "+3/0", "above_valence_band_eV": null, "below_conduction_band_eV": null}, {"charges": "0/-2", "above_valence_band_eV": null, "below_conduction_band_eV": null}]}, "ground_state": {"method": "r²SCAN", "program": "our DFT code", "energy_above_hull_meV_per_atom": 0, "magnetic_order": "none"}, "notes_on_the_results": {"notes": ["VASP then ran HSE06 on seven of the defect's structures and on the perfect cell, with the atoms held. Those are the states that were stable in r²SCAN or might become so, and the hybrid hasn't tested any other charge. The valence-band top is the perfect cell's highest level, moved by r²SCAN's step from its k-point to the true top, and the gap of 5.8 eV is HSE06's by our DFT code.", "The study in r²SCAN has these doubts. At a charge of −2, but for the move of the conduction-band bottom to HSE06's, electrons are bound hardly more deeply than in the perfect crystal, if at all, and may lie on the host. So that charge isn't counted. At a charge of +2 the search missed a lower structure, that of the next charge, so its energy and levels aren't settled. Whether a charge more negative than 0 is stable isn't known, since that turns on an energy that this method can't give. The hybrid ran only on its structures, so a level beside a charge of +2 and −2 isn't settled here either.", "As the Fermi level rises through the gap, the defect's charge seems to go from +4 to +3, then 0, then −2. (+4/+3) lies 1.90 eV above the valence-band top and 3.88 eV below the conduction-band bottom. (+3/0) isn't settled, and came out 2.12 eV above the valence-band top and 3.66 eV below the conduction-band bottom. It takes more than one electron at once (negative U), and there the charge +2 lies 0.40 eV higher and +1 lies 0.04 eV higher. (0/−2) isn't settled, and came out 4.68 eV above the valence-band top and 1.10 eV below the conduction-band bottom. It takes more than one electron at once (negative U), and there the charge −1 lies 0.28 eV higher.", "Counting from the valence-band top, the study from r²SCAN's energies, in the same gap, has (+4/+3) at 1.69 eV; (+3/+1) at 2.03 eV; (+1/0) at 2.13 eV; (0/−2) at 4.53 eV. Not all of that study's levels are settled.", "At a charge of 0, it has 1 Se at 2.04 Å and 2 Ca at 2.65 Å, where O had 1 Se at 1.65 Å and 2 Ca at 2.44 to 2.50 Å. At a charge of −2, it has 1 O at 1.72 Å and 2 Ca at 2.50 Å, where O had 1 Se at 1.65 Å and 2 Ca at 2.44 to 2.50 Å (of which 1 Se is now 2.32 Å away), and lies 0.5 Å off the site, and one O atom has moved 0.9 Å towards the defect's site. At a charge of +3, with one unpaired electron and 88% of the atoms' spin on one Se and three O, it has 3 O at 1.49 to 1.58 Å, where O had 1 Se at 1.65 Å and 2 Ca at 2.44 to 2.50 Å (of which 2 Ca are now 2.91 to 3.78 Å away and 1 Se is now 2.59 Å away), and lies 1.7 Å off the site, and one O atom has moved 1.2 Å towards the defect's site. At a charge of +4, it has 3 O at 1.49 to 1.60 Å, where O had 1 Se at 1.65 Å and 2 Ca at 2.44 to 2.50 Å (of which 2 Ca are now 2.85 to 3.58 Å away and 1 Se is now 2.59 Å away), and lies 1.6 Å off the site, and one O atom has moved 1.0 Å towards the defect's site.", "At a charge of +1, HSE06 leaves a force of 1.3 eV/Å, net of any in the perfect cell, on an atom of a localised state that misses being stable by 0.04 eV, so that state might gain up to some tenths of an eV by relaxing.", "At a charge of +4 at least one starting structure didn't settle, or rearranged the whole cell, and is left out.", "HSE06 often makes so wide a gap too narrow, by a few tenths of an eV or, in the widest, by over 2 eV, so levels may lie further from one edge or both than is given, and one just inside the true gap may be missed.", "Another form of this crystal is 1 meV per atom lower, so this one may be unstable to a distortion that this supercell can't hold."], "on_the_method": {"known_error": "This sort of defect wasn't checked systematically, but donors' levels deeper than 0.1 eV were 0.3 eV from measured ones on average, and anion vacancies' 0.5 eV."}}, "run_times": {"this_property": ["Our DFT code, r²SCAN single point (12 atoms, 75 k-points): 6 s on 4 vCPUs (AMD EPYC).", "Our DFT code, HSE06 single point with band energies (12 atoms, 32 k-points, bands at 1 k-point): 21 s on 16 vCPUs (AMD EPYC).", "Our DFT code, r²SCAN single point with band energies (12 atoms, 128 k-points, bands at 4 k-points): 9 s on 4 vCPUs (AMD EPYC).", "Our DFT code, r²SCAN DFPT Γ-point phonons, permittivity and Born charges with their ground state (12 atoms, 75 k-points, further k-points of its own for the field's response): 24 s on 16 vCPUs (Intel Xeon).", "pydefect, finite-size charge corrections, 32 runs: 2 to 3 s each on 4 vCPUs, summing to 66 s.", "Its runs, timed or not, include those on the perfect crystal, and the semilocal search for the defect's structures."]}}